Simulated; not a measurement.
{"formula": "Sr3Al2Si4", "space_group": "C2/m", "property": "band gap", "method": {"name": "HSE06, without phonons or spin–orbit coupling", "program": "dft", "known_error": "In our tests HSE06 closed several narrow gaps, of up to 0.3 eV, and an optical one of 0.75 eV. A zero can also be false where the real crystal has a lower symmetry."}, "structure": {"cell": {"a": 11.898, "b": 4.24, "c": 8.622, "beta": 94.03}, "sites": [["Sr", "2a", 0, 0, 0], ["Sr", "4i", 0.3339, 0, 0.3295], ["Al", "4i", 0.3898, 0, 0.7237], ["Si", "4i", 0.0587, 0, 0.3935], ["Si", "4i", 0.281, 0, 0.9535]], "relaxed_in": "r²SCAN", "starting_structure": "a calculated one from the Alexandria database"}, "values": {"band_gap_eV": 0.0}, "ground_state": {"method": "r²SCAN", "program": "dft", "energy_above_hull_meV_per_atom": 22, "band_gap_eV": 0.0, "magnetic_order": "none"}, "notes_on_the_results": {"notes": ["The remaining notes are on the crystal's structure and ground state.", "Another structure of this formula, one built by analogy with a form of Sr₃Al₂Ge₄, in space group C2/m too but with its atoms arranged differently, lies 11 meV per atom below the crystal."]}, "run_times": {"this_property": ["HSE06 single point with band energies (9 atoms, 80 k-points, bands at 11 k-points): 19 s on 16 vCPUs (AMD EPYC)."]}}